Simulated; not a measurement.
{"formula": "Ni5AlP2", "space_group": "Immm", "property": "plasma frequency and Fermi velocity", "method": {"name": "r²SCAN", "program": "The DFT code and BoltzTraP2 26.3.1", "known_error": "In our tests on 28 metals, its plasma frequencies missed the measured ones by 13% in the median and were mostly too high, most of all in the magnets Fe and FeSn, at 1.7 and 2.6 times the measured."}, "notes": ["BoltzTraP2 interpolated the bands from 903 irreducible k-points. The sums over the Fermi surface are at 300 K, without spin–orbit coupling. The plasma frequency is Drude's, unscreened. All electrons are taken to have one mean free path λ, which isn't calculated. Correlations that make electrons heavier are left out."], "values": {"plasma_frequency_eV": 4.59, "rms_fermi_velocity_1e5_m_per_s": 4.05, "resistivity_times_mean_free_path_1e-16_ohm_m2": 10.4, "lowest_plasma_frequency_eV": 3.75, "highest_plasma_frequency_eV": 5.38, "resistivity_times_mean_free_path_along_best_axis_1e-16_ohm_m2": 8.03, "resistivity_times_mean_free_path_along_worst_axis_1e-16_ohm_m2": 13.7}, "structure": {"cell": {"a": 3.505, "b": 5.044, "c": 10.618}, "sites": [["Ni", "2a", 0, 0, 0], ["Ni", "8l", 0, 0.2522, 0.3722], ["Al", "2d", 0.5, 0, 0.5], ["P", "4i", 0, 0, 0.2051]], "relaxed_in": "r²SCAN", "starting_structure": "a calculated one from the Alexandria database"}, "ground_state": {"method": "r²SCAN", "program": "dft", "energy_above_hull_meV_per_atom": 82, "magnetic_order": "none"}, "notes_on_the_results": {"notes": ["The plasma frequency is 5.38 eV along a, 4.49 along c and 3.75 along b, with a root mean square of 4.59. On their own k-mesh, these sums have 0.58 states per eV and atom at the Fermi level.", "The resistivity times λ is 8.03 × 10⁻¹⁶ Ω m² along a, 11.0 along c and 13.7 along b, with a harmonic mean of 10.4."]}, "run_times": {"this_property": ["r²SCAN single point with band energies (8 atoms, 480 k-points, bands at 162 k-points): 21 s on 4 vCPUs (Intel Xeon).", "r²SCAN single point with band energies, 4 runs (8 atoms, 480 k-points): from 10 s (bands at 408 k-points) to 14 s (bands at 903 k-points) on 16 vCPUs (Intel Xeon), summing to 47 s.", "BoltzTraP2, band interpolation and Boltzmann transport, 3 runs (8 atoms, 5 bands): from 7 s (162 irreducible k-points) to 11 s (408 irreducible k-points) on 4 vCPUs (AMD EPYC), summing to 28 s.", "Together these used 16 vCPU-minutes."]}}